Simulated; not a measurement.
{"property": "core-level binding energies and their shifts (XPS)", "surface": "hydroxylated monoclinic HfO₂(-111), with 2.3 terminal OH and 2.3 bridging OH per nm²", "species": "MoF6 (molybdenum hexafluoride), adsorbed whole. Its Mo is bonded to 2 O of the surface; 3 of its F are each bonded to 1 Hf of the surface. It accepts 1 hydrogen bond.", "structure_from": "r²SCAN+rVV10 in our DFT code relaxed it, after a search with a learned potential. It's the lowest structure found in which the adsorbate stays whole, and its reactions, which may lead lower, weren't searched for. In that functional it lies at -2.80 eV from the clean slab and the free adsorbate.", "series": ["Core levels after adsorption of compounds of Mo on hydroxylated monoclinic HfO₂(-111), with 2.3 terminal OH and 2.3 bridging OH per nm², changing the ligands", "Core levels after adsorption of the compounds MF6 on hydroxylated monoclinic HfO₂(-111), with 2.3 terminal OH and 2.3 bridging OH per nm², changing the central atom M", "Core levels after adsorption of MoF6 on hydroxylated crystalline oxides, changing the oxide", "Core levels after adsorption of MoF6 on hydroxylated HfO₂, changing its form and face", "Core levels after adsorption of MoF6 on the metals, nitrides and oxides that meet in selective deposition, changing the surface", "Core levels after adsorption of MoF6 on monoclinic HfO₂(-111), changing how the surface is ended"], "slab": "The slab was cut from the bulk crystal, with 3 trilayers, of which the lowest is held. Water was split on it, at places that were sought with the learned potential PET-MAD and ranked in r²SCAN+rVV10. Its back has the same ending, which is held too. Here its cell has 12 H, 78 O, 36 Hf, Mo and 6 F in all, on 1.31 nm², which makes 0.76 of the added species per nm². A terminal OH can lean over to bridge two Hf at almost no change of energy, so an adsorbate can move it. On the like face of ZrO₂ every OH is bridging.", "definition": "A binding energy is the energy that takes one electron out of that atom's core shell, with the other electrons relaxed and the nuclei held, as in the main line of an X-ray photoelectron spectrum (XPS). It counts from the clean face's vacuum level, with the substrate's own lines held where they are on the clean face, as spectra are aligned in practice. A measured spectrum counts from the sample's Fermi level, and so lies several eV lower, so it's the distances between the lines here, the substrate's included, that compare with one. A shift is this line less the other, so that a positive one is a higher binding energy. Its initial-state part is the change in the depth of the shell's Kohn–Sham level without a hole, and its final-state part is the rest, which is negative where the hole is better screened. Satellites, multiplets and vibrations are left out.", "method": "Plane-wave PAW DFT in VASP 6.6.1, in r²SCAN, HSE06 and PBEsol, all on that one structure, with a cutoff of 450 eV, real-space projectors, Gaussian smearing of 0.05 eV, the Γ point, and the Coulomb kernel cut off across the vacuum. The PAW files are H, O, Hf_sv_GW, Mo_sv and F. Each energy is the difference of two self-consistent total energies, with and without the hole (ΔSCF). The hole is spherical and has no spin, and the rest of the core is frozen. The runs have no spin. The electron leaves the slab. Our own classical correction turns the thin slab, with a hole in every cell, into a thick solid with one hole. It treats the hole as a charge in a layered dielectric (after Komsa and Pasquarello, Phys. Rev. Lett. 110, 095505, 2013), whose permittivity is the slab's own answer to a field in r²SCAN. With a hole the bands' fillings are held, with few or no empty bands, so VASP's warnings of too few bands and of their order are expected. The energy is minimised until a step gains under 3 meV, or for at most 16 steps (twice, if those still gain over 30), in PBEsol from the ground state's orbitals, and then in each other functional from the last one's. That aims at the state which grows out of the ground state, though where the hole pulls an empty level down, electrons can drift into it. Charges are Bader's, from critic2, and count the hole's own. They're only a rough guide to a shift, since a hole makes its atom's basin swell, and the border between two atoms of one element moves easily. So a species' gain of Bader electrons overstates what the hole draws from the slab, most of all where its atom is bonded to the surface. A bond here is a distance within about 0.4 Å of the sum of two covalent radii.", "scale": "", "known_errors": "Our lab check was on OH, water and small molecules on oxides, half of them on TiO₂. r²SCAN missed 14 measured shifts between two lines of one element in one sample by 0.30 eV on average, or 11% of their mean size (HSE06 by 0.31 eV and PBEsol by 0.29 eV), and by 1.1 at most, and had the right sign in 14 of the 14 of 0.2 eV or more. It missed 4 distances between lines of unlike elements by 0.34 eV on average, or 0.16% (HSE06 by 0.26 eV and PBEsol by 0.53 eV), and by 0.5 at most. That met our own marks. It had no case like this one, with such a species on this sort of substrate, so these values' errors may be larger. A transition metal's own line in a compound is less sure: r²SCAN missed 6 measured shifts of Ti, Cr, Fe and Co between gases by 0.45 eV on average, or 18% (HSE06 by 0.30 eV). The scale of Mo and Hf is set in a metallic crystal, and carries over to other materials less well. On such scales r²SCAN's binding energies of gases were off from measurements by -0.1 to +0.1 eV for Sn, -1.2 to -0.3 eV for Ti, -1.1 to -0.3 eV for Cr, +0.3 to +0.4 eV for Fe and +0.2 to +0.9 eV for Co (at most 0.3%), and no other element was tested. A distance between such a line and another element's has that error too, and shifts between like compounds should be surer. On the molecules by which we chose the PAW files, r²SCAN's shifts differed on average from those of all-electron PySCF, whose whole core relaxes, by 0.17 eV for Mo (3%; 4 molecules; 0.04 eV in the final-state part alone), 0.03 eV for F (3%; 8 molecules; 0.01 eV in the final-state part alone), 0.04 eV for Hf (2%; 3 molecules; 0.25 eV in the final-state part alone) and 0.03 eV for O (2%; 8 molecules; 0.05 eV in the final-state part alone). In tests on a few insulators and semiconductors, a line moved by 0.03 eV on average and 0.16 at most with the holes twice as far apart, at the same coverage (21 holes, in PBEsol); by 0.03 eV on average and 0.10 at most with a thicker slab (9 holes, in PBEsol); by 0.01 eV on average and 0.08 at most with a finer k-mesh (15 holes, in PBEsol); by 0.03 eV on average and 0.13 at most with a cutoff of 600 eV and exact projectors (9 holes, in r²SCAN). Between our thin slabs of one compound, the distance of the substrate's own lines from each other varies by up to about 0.4 eV (0.7 in SrTiO₃). No shift of a surface species from a free molecule was checked against measurements, and such a one also has the error of the face's vacuum level. The lines are for this coverage, and include the field of the species in the other cells. In three PBEsol tests outside metals, a quarter of the coverage moved a line by 0.14 to 0.37 eV, or 14 to 27% of the species' change to the vacuum level. A line also depends on its structure: bonds 0.02 Å shorter moved one molecule's Hf 4f by 0.22 eV.", "doubts_on_the_structure": ["It counts as whole, but has 1 Mo–F bond stretched by over 18%, and so has gone part of the way to a reaction."], "substrate": {"about": "Its own lines are of a hole on one atom near the clean slab's middle, which is only 5 Å under its outermost atoms, moved by their initial-state shifts to the mean of that element's atoms there.", "binding_energy_eV": {"Hf 4f7/2": {"r²SCAN": 21.33, "HSE06": 21.31, "PBEsol": 20.97}, "O 1s": {"r²SCAN": 535.2, "HSE06": 535.2, "PBEsol": 535.35}}, "standard_deviation_of_those_atoms'_levels_in_r²SCAN_eV": {"Hf": 0.05, "O": 0.21}, "electronic_permittivity_in_the_slab's_middle_in_r²SCAN": 4.5, "change_of_the_vacuum_level_from_the_clean_face's_in_r²SCAN_eV": 0.53}, "lines": [{"line": "Mo 3d5/2", "atom": "Mo1", "which_is": "Mo in MoF6, bonded to 6 F, and to 2 O of the surface", "atoms_like_it_with_itself": 1, "bond_lengths_ang": {"F": [1.83, 1.85, 1.86, 2.13, 2.13, 2.17], "surface O": [1.94, 1.95]}, "height_over_the_clean_face's_outermost_heavy_atom_ang": 0.8, "rerun": "So r²SCAN and HSE06 were run again from r²SCAN's own ground state, which stops sooner, with less of that transfer, and those are the values here. Where a transfer is real, the first value may be the better one. PBEsol's correction for the images takes the new dipole too. At first r²SCAN gave 239.53 eV.", "doubt": "Its energy was slow to settle, probably as electrons drifted into a level that the hole pulls down. So every functional's value may include some or all of that transfer, and a measured line may be split, or lie higher. The functionals differ by over 1 eV, which is far more than usual.", "binding_energy_eV": {"r²SCAN": 239.68, "HSE06": 240.79, "PBEsol": 239.0}, "shifts": [{"from": "free MoF6's Mo bonded to 6 F", "eV": {"r²SCAN": -3.99, "HSE06": -4.03, "PBEsol": -3.91}, "initial-state_part_in_r²SCAN_eV": -1.49, "final-state_part_in_r²SCAN_eV": -2.5}], "in_r²SCAN": {"bader_charge_without_and_with_the_hole_e": [3.05, 2.71], "species'_gain_of_bader_electrons_with_the_hole": 0.77, "correction_for_the_hole's_images_already_included_eV": 2.45}}, {"line": "F 1s", "atom": "F2", "which_is": "F in MoF6, bonded to Mo, and to Hf of the surface", "atoms_like_it_with_itself": 3, "bond_lengths_ang": {"Mo": [2.13], "surface Hf": [2.08]}, "height_over_the_clean_face's_outermost_heavy_atom_ang": 0.5, "binding_energy_eV": {"r²SCAN": 690.0, "HSE06": 690.01, "PBEsol": 689.99}, "shifts": [{"from": "free MoF6's F bonded to Mo", "eV": {"r²SCAN": -3.15, "HSE06": -3.2, "PBEsol": -3.11}, "initial-state_part_in_r²SCAN_eV": -2.02, "final-state_part_in_r²SCAN_eV": -1.13}], "in_r²SCAN": {"bader_charge_without_and_with_the_hole_e": [-0.68, 0.0], "species'_gain_of_bader_electrons_with_the_hole": 0.29, "range_of_the_like_atoms'_initial-state_shifts_from_this_one_eV": [-0.29, 0.04], "correction_for_the_hole's_images_already_included_eV": 2.52}}, {"line": "F 1s", "atom": "F3", "which_is": "F in MoF6, bonded to Mo", "atoms_like_it_with_itself": 1, "bond_lengths_ang": {"Mo": [1.86]}, "height_over_the_clean_face's_outermost_heavy_atom_ang": 2.2, "binding_energy_eV": {"r²SCAN": 689.69, "HSE06": 689.76, "PBEsol": 689.68}, "shifts": [{"from": "free MoF6's F bonded to Mo", "eV": {"r²SCAN": -3.45, "HSE06": -3.45, "PBEsol": -3.41}, "initial-state_part_in_r²SCAN_eV": -1.96, "final-state_part_in_r²SCAN_eV": -1.49}], "in_r²SCAN": {"bader_charge_without_and_with_the_hole_e": [-0.54, 0.05], "species'_gain_of_bader_electrons_with_the_hole": 0.37, "correction_for_the_hole's_images_already_included_eV": 2.7}}, {"line": "F 1s", "atom": "F4", "which_is": "F in MoF6, bonded to Mo", "atoms_like_it_with_itself": 2, "bond_lengths_ang": {"Mo": [1.83]}, "height_over_the_clean_face's_outermost_heavy_atom_ang": 2.1, "binding_energy_eV": {"r²SCAN": 690.05, "HSE06": 690.13, "PBEsol": 690.02}, "shifts": [{"from": "free MoF6's F bonded to Mo", "eV": {"r²SCAN": -3.09, "HSE06": -3.08, "PBEsol": -3.07}, "initial-state_part_in_r²SCAN_eV": -1.51, "final-state_part_in_r²SCAN_eV": -1.58}], "in_r²SCAN": {"bader_charge_without_and_with_the_hole_e": [-0.52, 0.06], "species'_gain_of_bader_electrons_with_the_hole": 0.41, "range_of_the_like_atoms'_initial-state_shifts_from_this_one_eV": [0.0, 0.14], "correction_for_the_hole's_images_already_included_eV": 2.7}}, {"line": "Hf 4f7/2", "atom": "Hf5", "which_is": "surface Hf bonded to 7 O, and to F of the species", "atoms_like_it_with_itself": 1, "bond_lengths_ang": {"O": "2.00 to 2.40", "species F": [2.13]}, "height_over_the_clean_face's_outermost_heavy_atom_ang": -1.9, "binding_energy_eV": {"r²SCAN": 21.75, "HSE06": 21.75, "PBEsol": 21.35}, "shifts": [{"from": "the substrate's own line", "eV": {"r²SCAN": 0.42, "HSE06": 0.45, "PBEsol": 0.38}, "initial-state_part_in_r²SCAN_eV": 0.31, "final-state_part_in_r²SCAN_eV": 0.11}], "in_r²SCAN": {"bader_charge_without_and_with_the_hole_e": [2.68, 2.84], "correction_for_the_hole's_images_already_included_eV": 2.31}}, {"line": "O 1s", "atom": "O6", "which_is": "surface O bonded to 3 Hf, and to Mo of the species", "atoms_like_it_with_itself": 1, "bond_lengths_ang": {"Hf": [2.26, 2.35, 2.4], "species Mo": [1.95]}, "height_over_the_clean_face's_outermost_heavy_atom_ang": -1.1, "binding_energy_eV": {"r²SCAN": 536.05, "HSE06": 536.15, "PBEsol": 536.11}, "shifts": [{"from": "the substrate's own line", "eV": {"r²SCAN": 0.84, "HSE06": 0.95, "PBEsol": 0.76}, "initial-state_part_in_r²SCAN_eV": 0.94, "final-state_part_in_r²SCAN_eV": -0.1}], "in_r²SCAN": {"bader_charge_without_and_with_the_hole_e": [-1.18, -0.77], "correction_for_the_hole's_images_already_included_eV": 2.45}}, {"line": "Hf 4f7/2", "atom": "Hf7", "which_is": "surface Hf bonded to 6 O, and to F of the species", "atoms_like_it_with_itself": 2, "bond_lengths_ang": {"O": [2.01, 2.09, 2.15, 2.15, 2.2, 2.26], "species F": [2.08]}, "height_over_the_clean_face's_outermost_heavy_atom_ang": -1.6, "binding_energy_eV": {"r²SCAN": 21.6, "HSE06": 21.6, "PBEsol": 21.22}, "shifts": [{"from": "the substrate's own line", "eV": {"r²SCAN": 0.27, "HSE06": 0.3, "PBEsol": 0.25}, "initial-state_part_in_r²SCAN_eV": 0.08, "final-state_part_in_r²SCAN_eV": 0.19}], "in_r²SCAN": {"bader_charge_without_and_with_the_hole_e": [2.69, 2.87], "correction_for_the_hole's_images_already_included_eV": 2.32}}, {"line": "O 1s", "atom": "O8", "which_is": "surface O bonded to H and Hf, and to Mo of the species", "atoms_like_it_with_itself": 1, "bond_lengths_ang": {"H": [0.98], "Hf": [2.28], "species Mo": [1.94]}, "hydrogen_bonds": ["donated to O, 1.83 Å from the H"], "height_over_the_clean_face's_outermost_heavy_atom_ang": 0.1, "binding_energy_eV": {"r²SCAN": 537.1, "HSE06": 537.19, "PBEsol": 537.07}, "shifts": [{"from": "the substrate's own line", "eV": {"r²SCAN": 1.9, "HSE06": 2.0, "PBEsol": 1.72}, "initial-state_part_in_r²SCAN_eV": 1.41, "final-state_part_in_r²SCAN_eV": 0.49}], "in_r²SCAN": {"bader_charge_without_and_with_the_hole_e": [-1.21, -0.86], "correction_for_the_hole's_images_already_included_eV": 2.51}}], "agreement_of_the_functionals": {"shifts_whose_sign_they_agree_on": 8, "shifts_whose_sign_they_disagree_on": 0, "their_mean_span": "0.11 eV, or 5% of the shifts' mean size"}, "clean_face's_top_atoms'_binding_energies_in_r²SCAN_eV": ["O bonded to H and Hf, 0.0 Å deep: 535.96", "Hf bonded to 7 O, 1.9 Å deep: 21.28", "Hf bonded to 7 O, 2.2 Å deep: 21.59", "O bonded to H and 2 Hf, 0.6 Å deep: 536.22", "O bonded to 3 Hf, 1.3 Å deep: 534.75", "O bonded to 3 Hf, 1.2 Å deep: 535.15", "Hf bonded to 6 O, 1.9 Å deep: 21.52", "O bonded to 4 Hf, 2.8 Å deep: 535.51", "O bonded to 3 Hf, 2.0 Å deep: 534.75", "O bonded to 3 Hf, 1.7 Å deep: 535.11", "O bonded to 3 Hf, 3.2 Å deep: 535.19"], "structure": {"about": "In Å, with z along the outward normal. The atoms with lines are numbered, and the rest of the species and the slab's nearest atoms follow.", "cell_ang": [[11.87, 0.0, 0.0], [-4.945, 11.033, 0.0], [0.0, 0.0, 23.0]], "atoms": ["Mo1 0.00 0.00 0.00", "F2 1.05 1.83 -0.32", "F3 -0.49 -1.19 1.34", "F4 -0.60 1.17 1.28", "Hf5 -1.71 0.38 -2.75", "O6 0.50 0.00 -1.88", "Hf7 1.38 2.02 -2.36", "O8 -1.65 -0.71 -0.75", "F 1.70 -0.21 0.70", "F -1.19 1.51 -1.02", "F 0.66 -1.95 -0.55", "H -2.01 -1.62 -0.63", "O -3.61 -0.19 -2.51", "O 2.66 3.55 -2.64", "O 2.31 0.96 -3.90", "Hf 0.88 -2.20 -2.62", "O -2.82 2.19 -2.85", "O -1.14 -1.58 -3.37", "O -0.38 1.89 -3.60", "O 0.27 3.84 -2.05", "H 3.12 0.81 -0.59", "O 3.19 1.11 -1.50", "O -2.03 0.32 -4.96", "O -0.41 -3.77 -2.05", "O -3.25 -2.73 -1.40", "O 2.87 -1.55 -2.56", "Hf -1.52 3.75 -3.06", "O 1.96 -3.94 -2.74", "H -3.47 -3.48 -0.83", "Hf -4.81 1.60 -2.74", "Hf 1.50 5.34 -2.79", "Hf 4.07 0.06 -3.06", "Hf -0.87 -1.51 -5.52", "Hf -0.74 1.87 -5.78", "O -2.56 4.72 -1.45"]}, "run_times": ["the ground state of a slab in VASP, in PBEsol and then r²SCAN and then HSE06, with its answer to a field (133 atoms): 5,535 s on 16 vCPUs (AMD EPYC).", "a core hole of a slab in VASP, in PBEsol and then r²SCAN and then HSE06, 8 runs (133 atoms): 2,104 to 3,173 s each on 16 vCPUs (AMD EPYC, Intel Xeon).", "a core hole of a slab in VASP, in r²SCAN and then HSE06 (133 atoms): 2,340 s on 16 vCPUs (Intel Xeon)."]}